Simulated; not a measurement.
{"formula": "Sr5TaN4F2", "space_group": "Amm2", "property": "magnetic ground state among collinear orders", "method": {"name": "r²SCAN", "program": "dft", "known_error": "On insulators without a U in our tests, it told rightly whether a magnet has a net moment or is an antiferromagnet in 124 of 135, missed measured ordered moments by 0.4 μB on average, and gave an order to 9 of 22 that really have none. Its competing phases and elements may have used any of our builds. Put on one zero, their energies agreed within 0.13 meV per atom in nine of ten, but about one magnetic run in fifty ended in another state."}, "notes": ["The moments are spins alone, and a site's is that within a sphere whose radius is about 0.4 of its atom's shortest bond.", "A label such as Sr1 counts that element's sites, in the structure's order.", "The values leave out spin–orbit coupling."], "caution": "Some of these results are doubtful; see the notes after them.", "structure": {"cell": {"a": 7.378, "b": 10.081, "c": 6.092}, "sites": [["Sr", "2a", 0, 0, 0], ["Sr", "8f", 0.2716, 0.1767, 0.4972], ["Ta", "2b", 0.5, 0, 0.0067], ["N", "4c", 0.287, 0, 0.1982], ["N", "4e", 0.5, 0.1597, 0.8194], ["F", "4d", 0, 0.2266, 0.7988]], "relaxed_in": "r²SCAN", "starting_structure": "a calculated one from the Alexandria database"}, "values": {"magnetic_order": "antiferromagnetic", "kind_of_order_is_decided_in_this_method": true, "net_moment_μB_per_formula_unit": 0.0, "site_moments_μB": {"Sr1": [0.03, -0.03], "Sr2": [0.02, -0.02], "N1": [0.02, -0.02], "F": [0.01, -0.01]}, "list_of_orders": [{"order": "the ground state's order (spins opposed in none of the N1–N1 pairs at 3.14 Å, none of the Sr2–Sr2 pairs at 3.37 Å, all at 3.39 Å, all at 4.78 Å and all at 5.25 Å)", "energy_meV_per_magnetic_atom": -3.2}, {"order": "spins opposed in all of the N1–N1 pairs at 3.14 Å, all of the Sr2–Sr2 pairs at 3.37 Å, all at 3.39 Å, none at 4.78 Å and all at 5.25 Å", "energy_meV_per_magnetic_atom": -3.1}, {"order": "spins opposed in all of the F–Sr1 pairs at 3.30 Å, none of the Sr2–Sr2 pairs at 3.37 Å, half at 3.39 Å, half at 4.78 Å and half at 5.25 Å", "energy_meV_per_magnetic_atom": -3.0}, {"order": "parallel spins", "energy_meV_per_magnetic_atom": 0}]}, "ground_state": {"method": "r²SCAN", "program": "dft", "energy_above_hull_meV_per_atom": 70}, "notes_on_the_results": {"notes": ["By their coarse meshes of k-points, the list's energies can be several meV off.", "Spins are parallel out to 3.37 Å, and opposed in all of the Sr2–Sr2 pairs at 3.39 Å and in all of the N1–Sr2 pairs at 3.48 Å. Each spin is spread over several atoms or lies between them. The spin density's absolute value adds up to 0.93 μB per formula unit, and the moments within atomic spheres, without their signs, to 0.16. The state that counts as parallel spins has a net moment of 1.00 μB per formula unit.", "This is the lowest state found from 20 collinear starts. The list's distances and energies, per magnetic atom, are from rougher runs with fewer k-points, on the structure relaxed from parallel spins. With the full k-points, and relaxed only where that promised a gain, this state lies 3.3 meV per magnetic atom below parallel spins. Relaxing this order promised next to no gain, so its structure is the one to which the parallel start relaxed. Most of the moment lies outside the spheres of the atoms that count as magnetic, so these energies aren't couplings between those atoms' spins. The list leaves out the starts that lost their opposed spins, or that were compared only on other k-points, and some higher states. The atoms that count as magnetic here are all of the Sr and half of the N."]}}